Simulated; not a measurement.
{"formula": "K5CuAs2", "space_group": "P6_3/mmc", "property": "infrared spectrum", "method": {"name": "r²SCAN+rVV10, from the harmonic vibrations at Γ and the Born charges, with the response to a field in r²SCAN", "program": "dft", "known_error": "In our tests of r²SCAN on 200 measured infrared and Raman lines of 41 crystals, half of the frequencies were within 1.6% and nine in ten within 7%, soft ones worst, but no intensity was compared with a measurement."}, "notes": ["By symmetry, the optical modes are 3A1g + 3E1g + 5E2g, seen in Raman spectra alone; 4A2u + 4E1u, seen in infrared spectra alone; and 5B1g + 3B2u + 3E2u, seen in neither.", "Only a few kinds of bond are examined in naming a mode's motion, so it may also stretch others.", "The lines are at their harmonic, transverse frequencies, and a negative one is imaginary. Stability away from Γ wasn't calculated. Intensities are areas, averaged over directions and for a mole of the formula as it's written. A relative one has the largest as 100, and is null where symmetry forbids the line. Brackets give the direction of the field that is absorbed. Only the main shares of the kinetic energy are given."], "caution": "Some of these results are doubtful; see the notes after them.", "values": {"infrared_active_lines": 8, "strongest_line_cm-1": 116, "its_intensity_km_per_mol": 208, "total_intensity_km_per_mol": 855, "highest_polar_longitudinal_frequency_cm-1": 287, "lines": [{"frequency_cm-1": -7, "symmetry": "E2u", "relative_intensity": null, "raman_active": false, "kinetic_energy": "As 51%, K 49%"}, {"frequency_cm-1": 28, "symmetry": "E2g", "relative_intensity": null, "raman_active": true, "kinetic_energy": "K 40%, As 37%, Cu 23%", "motion": "shifts CuAs₂ groups"}, {"frequency_cm-1": 36, "symmetry": "E1g", "relative_intensity": null, "raman_active": true, "kinetic_energy": "As 65%, K 35%", "motion": "turns CuAs₂ groups"}, {"frequency_cm-1": 50, "symmetry": "A2u (∥ c)", "relative_intensity": 65, "raman_active": false, "kinetic_energy": "K 67%, As 22%"}, {"frequency_cm-1": 50, "symmetry": "B1g", "relative_intensity": null, "raman_active": false, "kinetic_energy": "K 64%, As 24%"}, {"frequency_cm-1": 69, "symmetry": "E1u (⊥ c)", "relative_intensity": 3, "raman_active": false, "kinetic_energy": "K 67%, Cu 30%"}, {"frequency_cm-1": 70, "symmetry": "B1g", "relative_intensity": null, "raman_active": false, "kinetic_energy": "K 95%"}, {"frequency_cm-1": 72, "symmetry": "A2u (∥ c)", "relative_intensity": 9, "raman_active": false, "kinetic_energy": "K 94%"}, {"frequency_cm-1": 78, "symmetry": "E2g", "relative_intensity": null, "raman_active": true, "kinetic_energy": "K 53%, Cu 26%, As 22%"}, {"frequency_cm-1": 82, "symmetry": "B1g", "relative_intensity": null, "raman_active": false, "kinetic_energy": "K 43%, As 36%, Cu 21%", "motion": "shifts CuAs₂ groups"}, {"frequency_cm-1": 88, "symmetry": "B2u", "relative_intensity": null, "raman_active": false, "kinetic_energy": "K 99%"}, {"frequency_cm-1": 90, "symmetry": "A1g", "relative_intensity": null, "raman_active": true, "kinetic_energy": "K 99%"}, {"frequency_cm-1": 92, "symmetry": "E2u", "relative_intensity": null, "raman_active": false, "kinetic_energy": "K 76%, As 24%"}, {"frequency_cm-1": 97, "symmetry": "E1u (⊥ c)", "relative_intensity": 57, "raman_active": false, "kinetic_energy": "K 59%, As 35%"}, {"frequency_cm-1": 106, "symmetry": "E1g", "relative_intensity": null, "raman_active": true, "kinetic_energy": "K 91%"}, {"frequency_cm-1": 108, "symmetry": "E2g", "relative_intensity": null, "raman_active": true, "kinetic_energy": "K 83%, As 16%"}, {"frequency_cm-1": 116, "symmetry": "E1u (⊥ c)", "relative_intensity": 100, "raman_active": false, "kinetic_energy": "K 53%, Cu 45%"}, {"frequency_cm-1": 116, "symmetry": "E2g", "relative_intensity": null, "raman_active": true, "kinetic_energy": "K 52%, Cu 47%"}, {"frequency_cm-1": 117, "symmetry": "B2u", "relative_intensity": null, "raman_active": false, "kinetic_energy": "K 89%"}, {"frequency_cm-1": 122, "symmetry": "A1g", "relative_intensity": null, "raman_active": true, "kinetic_energy": "K 99%"}, {"frequency_cm-1": 130, "symmetry": "B1g", "relative_intensity": null, "raman_active": false, "kinetic_energy": "K 98%"}, {"frequency_cm-1": 136, "symmetry": "A2u (∥ c)", "relative_intensity": 37, "raman_active": false, "kinetic_energy": "K 91%"}, {"frequency_cm-1": 145, "symmetry": "E2u", "relative_intensity": null, "raman_active": false, "kinetic_energy": "K 75%, As 25%"}, {"frequency_cm-1": 145, "symmetry": "E1g", "relative_intensity": null, "raman_active": true, "kinetic_energy": "K 74%, As 26%"}, {"frequency_cm-1": 153, "symmetry": "E2g", "relative_intensity": null, "raman_active": true, "kinetic_energy": "K 73%, As 24%"}, {"frequency_cm-1": 153, "symmetry": "E1u (⊥ c)", "relative_intensity": 45, "raman_active": false, "kinetic_energy": "K 74%, As 24%"}, {"frequency_cm-1": 196, "symmetry": "A1g", "relative_intensity": null, "raman_active": true, "kinetic_energy": "As 99%", "motion": "stretches Cu–As symmetrically"}, {"frequency_cm-1": 204, "symmetry": "B2u", "relative_intensity": null, "raman_active": false, "kinetic_energy": "As 87%", "motion": "stretches Cu–As symmetrically"}, {"frequency_cm-1": 276, "symmetry": "A2u (∥ c)", "relative_intensity": 97, "raman_active": false, "kinetic_energy": "Cu 68%, As 32%", "motion": "stretches Cu–As antisymmetrically"}, {"frequency_cm-1": 287, "symmetry": "B1g", "relative_intensity": null, "raman_active": false, "kinetic_energy": "Cu 63%, As 37%", "motion": "stretches Cu–As antisymmetrically"}]}, "structure": {"cell": {"a": 5.686, "c": 18.625}, "sites": [["K", "2c", "1/3", "2/3", 0.25], ["K", "4e", 0, 0, 0.1472], ["K", "4f", "1/3", "2/3", 0.05], ["Cu", "2d", "1/3", "2/3", 0.75], ["As", "4f", "1/3", "2/3", 0.6266]], "relaxed_in": "r²SCAN+rVV10", "starting_structure": "a calculated one from the Materials Project"}, "ground_state": {"method": "r²SCAN+rVV10", "program": "dft", "energy_above_hull_meV_per_atom": 0, "magnetic_order": "none"}, "notes_on_the_results": {"notes": ["The second strongest line, at 276 cm⁻¹, is 97% as strong as the strongest, so a small error could make them change places.", "The Born charges, as means over directions and each element's atoms, are 0.96 for K, −0.32 for Cu and −2.23 for As. A line's dipole needn't follow from the mean Born charges, since their principal values run from 0.68 to 1.28 for K, from −1.20 to 1.43 for Cu and from −3.21 to −1.74 for As.", "The lowest vibration at Γ, at 7i cm⁻¹, is too near zero to tell whether the crystal would distort.", "The remaining notes are on the crystal's structure and ground state.", "At its size, the gap in r²SCAN+rVV10 is typically 20 to 40% too narrow, by our tests, and can be under half the real one."]}, "run_times": {"this_property": ["r²SCAN+rVV10 finite-difference Γ-point phonons with their ground state, 2 runs (16 atoms): 91 s (98 k-points) and 6.4 min (484 k-points) on 16 vCPUs (AMD EPYC).", "r²SCAN DFPT permittivity and Born charges with their ground state (16 atoms, 98 k-points, further k-points of its own for the field's response): 96 s on 16 vCPUs (AMD EPYC).", "Together these used 2.5 vCPU-hours."]}}